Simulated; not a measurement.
{"formula": "C6H8FeN4O3", "space_group": "P-1", "property": "Mössbauer parameters", "of": {"nucleus": "57Fe"}, "method": {"name": "r²SCAN+rVV10", "program": "dft", "known_error": "In our tests its isomer shifts missed 37 measured ones by 0.07 mm/s on average, and its splittings were typically a quarter off, but far more in FeSi, FeP and FeSe and where d orbitals are nearly degenerate."}, "notes": ["The parameters are for atoms at rest. Velocities are for the γ ray of 14.41 keV. The splitting has the sign of eQVzz, for the excited level's tabulated quadrupole moment Q of +160 mb (Stone, IAEA, INDC(NDS)-0833, 2021).", "The isomer shift is against α-iron, at room temperature, from the density at the nucleus by a straight line that is fitted to the measured shifts of 37 sites.", "Where the asymmetry is near 1, the signs and Vzz's axis say little.", "The remaining notes are on the crystal's structure and ground state.", "In a crystal of molecules, the gap in r²SCAN+rVV10 was typically 35 to 45% narrower than by G₀W₀ in our tests."], "structure": {"cell": {"a": 6.792, "b": 7.509, "c": 9.311, "alpha": 77.34, "beta": 71.97, "gamma": 78.68}, "sites": [["Fe", "2i", 0.2696, 0.2835, 0.1349], ["C", "2i", 0.0247, 0.2079, 0.2246], ["C", "2i", 0.143, 0.762, 0.1131], ["C", "2i", 0.2048, 0.7167, 0.3691], ["C", "2i", 0.246, 0.4597, 0.2683], ["C", "2i", 0.2551, 0.5716, 0.4724], ["C", "2i", 0.3347, 0.2312, 0.4855], ["O", "2i", 0.1299, 0.8546, 0.7204], ["O", "2i", 0.2882, 0.4392, 0.8292], ["O", "2i", 0.4363, 0.0268, 0.82], ["N", "2i", 0.1993, 0.6464, 0.2454], ["N", "2i", 0.2792, 0.4162, 0.4093], ["N", "2i", 0.2788, 0.3866, 0.9592], ["N", "2i", 0.4464, 0.1091, 0.1667], ["H", "2i", 0.0265, 0.2132, 0.8664], ["H", "2i", 0.1746, 0.8625, 0.371], ["H", "2i", 0.2016, 0.8931, 0.0918], ["H", "2i", 0.2148, 0.6946, 0.0138], ["H", "2i", 0.2264, 0.1421, 0.485], ["H", "2i", 0.2764, 0.5639, 0.5834], ["H", "2i", 0.3253, 0.2367, 0.6032], ["H", "2i", 0.4934, 0.1757, 0.4276]], "relaxed_in": "r²SCAN+rVV10", "starting_structure": "a measured one from the Crystallography Open Database"}, "values": {"sites": {"Fe": {"isomer_shift_mm_per_s": -0.33, "quadrupole_splitting_mm_per_s": 0.63, "Vzz_1e21_V_per_m2": 3.27, "asymmetry": 1.0}}}, "ground_state": {"method": "r²SCAN+rVV10", "program": "dft", "energy_above_hull_meV_per_atom": 391, "magnetic_order": "none"}, "notes_on_the_results": {"notes": ["At Fe the asymmetry is so near 1 that the quadrupole splitting and Vzz have no sign.", "By Löwdin's projections, Fe's d orbitals hold 6.72 electrons, and dxy + dx²−y² − (dxz + dyz)/2 − dz² is +0.24, with z along the axis of Vzz. These counts move charge from anions to cations, so they compare only between sites with like neighbours, and to about 0.03 electron. A positive imbalance makes Vzz more positive, but uneven p orbitals, which aren't counted, often outweigh it.", "The remaining notes are on the crystal's structure and ground state.", "Its volume ends 9% smaller than in the measured structure from which it began. The calculation leaves out thermal and zero-point expansion."]}, "run_times": {"this_property": ["r²SCAN+rVV10 single point with electric field gradients (44 atoms, 96 k-points): 18 s on 16 vCPUs (AMD EPYC).", "r²SCAN+rVV10 single point (44 atoms, 96 k-points): 34 s on 16 vCPUs (AMD EPYC).", "Together these used 14 vCPU-minutes."]}}